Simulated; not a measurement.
{"formula": "Ag2NiVSe4", "space_group": "P-42m", "property": "orbital make-up of the electronic states", "method": {"name": "r²SCAN+rVV10, with Löwdin's projections of the states", "program": "our DFT code", "known_error": "In our tests on 61 crystals, our DFT code and VASP agreed within 0.05 eV on a centre and 1 point on a share nine times in ten, but another choice of orbitals often changes a share by 10 to 60% of itself, and typically moves a centre by 0.1 eV, or by 0.3 for an early metal's d and 0.7 for a metal's p."}, "notes": ["Our DFT code projects the states on free atoms' orbitals, made orthogonal by Löwdin's method, and our own script averages over energy, so counts and shares are approximate.", "A shell's centre is the mean energy of the middle 80% of its filled states, over all its element's atoms, and its marks are the means around their 10% and 90% points. Its count includes its share of the bonds, so a formally empty shell has one too.", "Energies are from the valence-band top, and states are counted down to −12 eV, or −17 for V 3d and Se 4p. A shell may have gaps between its marks, so its centre is a mean and needn't be a level. Weight in a distant band can pull a mark far out, and the centre too.", "The shares of the highest filled and the lowest empty state are means over any states that are degenerate with them. Those within 0.3 eV can differ, since a flatter band nearby can outweigh that state.", "The rest of the states lies in shells that aren't named, such as most elements' outer s, or in no orbital, as between the atoms. Most metals' empty p shells aren't projected on, so their neighbours' counts and shares take in part of that weight.", "These states are calculated without spin–orbit coupling, which would split Se 4p.", "The remaining notes are on the crystal's structure and ground state.", "r²SCAN's large moments can open a gap in a chalcogenide or pnictide of Fe, Co or Ni that is really a metal, as FeSe is, though a real gap may also be over twice as wide.", "r²SCAN+rVV10 can choose the wrong magnetic order, or give one to a crystal that really has none."], "caution": "The crystal's structure or ground state is in some doubt; see the notes after the results.", "values": {"filled_shells": {"Ag 4d": {"electrons_per_atom": 9.7, "centre_eV": -4.51, "lower_mark_eV": -5.6, "upper_mark_eV": -2.6}, "Ni 3d": {"electrons_per_atom": 8.7, "centre_eV": -2.32, "lower_mark_eV": -4.3, "upper_mark_eV": -0.7}, "V 3d": {"electrons_per_atom": 3.9, "centre_eV": -2.63, "lower_mark_eV": -5.9, "upper_mark_eV": -0.9}, "Se 4p": {"electrons_per_atom": 4.6, "centre_eV": -3.65, "lower_mark_eV": -5.6, "upper_mark_eV": -1.2}}, "shares_within_0.3_eV_of_the_valence_band_top_percent": {"Se 4p": 58, "Ni 3d": 22, "Ag 4d": 15, "V 3d": 2, "the rest": 3}, "shares_within_0.3_eV_of_the_conduction_band_bottom_percent": {"Ni 3d": 49, "Se 4p": 31, "V 3d": 11, "Ag 4d": 4, "the rest": 5}, "shares_of_the_highest_filled_state_percent": {"Se 4p": 61, "Ni 3d": 21, "Ag 4d": 16, "the rest": 2}, "shares_of_the_lowest_empty_state_percent": {"Ni 3d": 54, "Se 4p": 28, "V 3d": 9, "Ag 4d": 3, "the rest": 6}}, "structure": {"cell": {"a": 6.012, "c": 5.58}, "sites": [["Ag", "2e", 0.5, 0, 0], ["Ni", "1b", 0.5, 0.5, 0.5], ["V", "1d", 0.5, 0.5, 0], ["Se", "4n", 0.2782, 0.2782, 0.2603]], "relaxed_in": "r²SCAN+rVV10", "starting_structure": "a calculated one from the Open Quantum Materials Database"}, "ground_state": {"method": "r²SCAN+rVV10", "program": "our DFT code", "energy_above_hull_meV_per_atom": 85, "magnetic_order": "antiferromagnetic"}, "notes_on_the_results": {"notes": ["The remaining notes are on the crystal's structure and ground state.", "In its magnetic order, a distortion shifts atoms by up to 0.08 Å, which is averaged out in the structure that is given."]}, "run_times": {"this_property": ["Our DFT code, r²SCAN+rVV10 single point with density of states (32 atoms, 4×4×4 k-mesh, 245-point k-mesh for the density of states, spin-polarised): 5.1 min on 16 vCPUs (AMD EPYC)."]}}